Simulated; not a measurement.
{"formula": "ScMg3Zn8", "space_group": "P3m1", "property": "Bader charges", "method": {"name": "r²SCAN, with Bader's analysis of the density", "program": "our DFT code", "known_error": "In our tests on over 100 crystals, our DFT code's and VASP's mean charges of an element differed by 0.01 e in the median, and by about 0.3 e at most, in perchlorates, where our DFT code's match a calculation with all the electrons."}, "notes": ["Sites are numbered by element in the order of the structure's list, and are given only where an element's atoms differ by 0.05 e or more.", "A Bader charge is not an oxidation state: in a salt it's usually smaller, and in an alloy it also counts how the atoms share the space.", "Our own script averages the atoms' charges, and gives any maximum of the density on a bond between two like atoms of a non-metal or metalloid to those atoms.", "Electrons between the atoms, as in an electride, count as an atom's unless the density has a maximum there."], "structure": {"cell": {"a": 5.145, "c": 8.444}, "sites": [["Sc", "1a", 0, 0, 0], ["Mg", "1a", 0, 0, 0.3729], ["Mg", "1b", "1/3", "2/3", 0.4994], ["Mg", "1b", "1/3", "2/3", 0.8748], ["Zn", "1c", "2/3", "1/3", 0.4445], ["Zn", "1c", "2/3", "1/3", 0.9413], ["Zn", "3d", 0.4975, 0.5025, 0.1906], ["Zn", "3d", 0.8367, 0.1633, 0.6901]], "relaxed_in": "r²SCAN", "starting_structure": "a calculated one from the Materials Project"}, "values": {"mean_charges_e": {"Sc": 1.44, "Mg": 1.55, "Zn": -0.76}, "charges_of_unlike_sites_e": {"Zn1": -0.87, "Zn2": -0.81, "Zn3": -0.73, "Zn4": -0.74}, "mean_basin_volumes_Å3": {"Sc": 12.5, "Mg": 6.6, "Zn": 20.1}}, "ground_state": {"method": "r²SCAN", "program": "our DFT code", "energy_above_hull_meV_per_atom": 0, "magnetic_order": "none"}, "run_times": {"this_property": ["Our DFT code, r²SCAN single point with Bader charges (12 atoms, 576 k-points): 49 s on 4 vCPUs (AMD EPYC)."]}}